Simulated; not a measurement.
{"formula": "Sr2ZnAl", "space_group": "P2_1/m", "property": "electric field gradients and quadrupole couplings", "method": {"name": "r²SCAN", "program": "dft", "known_error": "In our tests on 74 crystals, none a known magnet or with a U, 83 quadrupole couplings lay typically 10% from the measured ones, but small ones can be far off, and in four salts with nearly degenerate d orbitals Fe's Mössbauer splittings were mostly 1.6 to 3 times too large."}, "notes": ["The gradients are for atoms at rest. Vzz is the tensor's principal value of largest size. A coupling is the size of eQVzz/h, for the isotope's tabulated quadrupole moment Q (Stone, IAEA, INDC(NDS)-0833, 2021). A site's number counts its element's sites in the structure's order.", "The gradients are those of the magnetic state, whose order, uneven filling of the orbitals or slight distortion can give a site a gradient or an asymmetry that the structure's symmetry forbids. Where it makes a site's atoms differ, the largest is given. An NQR line leaves out the hyperfine field of that order, which would split it."], "caution": "Some of these results are doubtful; see the notes after them.", "values": {"sites": {"Sr1": {"Vzz_1e21_V_per_m2": -1.79, "asymmetry": 0.56, "isotope": "87Sr", "quadrupole_coupling_size_MHz": 13.2, "highest_NQR_line_MHz": 2.15}, "Sr2": {"Vzz_1e21_V_per_m2": -2.28, "asymmetry": 0.88, "isotope": "87Sr", "quadrupole_coupling_size_MHz": 16.8, "highest_NQR_line_MHz": 2.62}, "Zn": {"Vzz_1e21_V_per_m2": -7.33, "asymmetry": 0.13, "isotope": "67Zn", "quadrupole_coupling_size_MHz": 21.6, "highest_NQR_line_MHz": 6.46}, "Al": {"Vzz_1e21_V_per_m2": 1.99, "asymmetry": 0.74, "Vzz_axis": "at 66° to its shortest bond (to Zn)", "isotope": "27Al", "quadrupole_coupling_size_MHz": 7.07, "highest_NQR_line_MHz": 1.95}}}, "structure": {"cell": {"a": 6.098, "b": 4.638, "c": 9.37, "beta": 101.92}, "sites": [["Sr", "2e", 0.2211, 0.25, 0.4334], ["Sr", "2e", 0.7157, 0.25, 0.9213], ["Zn", "2e", 0.1797, 0.25, 0.7762], ["Al", "2e", 0.6793, 0.25, 0.272]], "relaxed_in": "r²SCAN", "starting_structure": "a calculated one from the Alexandria database"}, "ground_state": {"method": "r²SCAN", "program": "dft", "energy_above_hull_meV_per_atom": 25, "magnetic_order": "ferromagnetic"}, "notes_on_the_results": {"notes": ["By Löwdin's projections, Al's p orbital along the axis of Vzz holds 0.89 electrons, and the two across it 1.02 each on average. These counts move charge from anions to cations, so they compare only between sites with like neighbours, and to about 0.03 electron. In our tests an imbalance of under 0.2 electron followed the gradient poorly.", "At Sr1, Sr2 and Zn, a coarser mesh of k-points may change the gradient by up to a quarter, or by 0.04 × 10²¹ V/m² where it is small.", "Where the asymmetry is near 1, Vzz's sign and axis say little.", "The remaining notes are on the crystal's structure and ground state.", "Another structure of this formula, one from Alexandria in space group R3m, lies 14 meV per atom below the crystal.", "DFT often gives a metal weak moments that the real one lacks, so this one's may not be real."]}, "run_times": {"this_property": ["r²SCAN single point with electric field gradients, 2 runs (8 atoms, spin-polarised): 83 s (756 k-points) and 2.2 min (1,540 k-points) on 16 vCPUs (Intel Xeon).", "r²SCAN single point (8 atoms, 336 k-points, spin-polarised): 62 s on 16 vCPUs (Intel Xeon).", "Together these used 75 vCPU-minutes."]}}